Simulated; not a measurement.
{"formula": "SiAsTe3", "space_group": "R-3", "property": "point defect", "of": {"defect": "Sb on Te's site"}, "method": {"name": "HSE06 supercell at one k-point, with the atoms held where r²SCAN+rVV10 left them after a search in PBEsol, and corrected for its size", "program": "VASP 6.6.1, with our DFT code for the band gap and the permittivities, and pydefect 0.10.1 for the correction", "known_error": "Only two deep acceptors' levels were checked, which were 0.06 and 0.13 eV deeper than measured."}, "notes": ["Charges from +1 to −1 were calculated, in a supercell of 50 atoms whose images lie 10.7 Å apart. There, at one mean-value k-point, away from Γ, VASP relaxed eight defect structures with PBEsol, and then, with r²SCAN+rVV10, the best at each charge that the defect held. A relaxation stops, often at its first step in the second functional, once it is predicted to gain under 4 meV more in the first or 8 meV in the second, and that gain is counted. One that runs out of steps may have up to 50 meV left. The size correction (after Kumagai and Oba) uses a static permittivity of 12 to 66 by axis.", "Only the nearest neighbours are listed, so longer bonds may be left out.", "A shallow level's depth isn't the hybrid's own, since the model takes its mass and permittivity from the study in r²SCAN.", "The remaining notes are on the crystal's structure and ground state.", "Without spin–orbit coupling, a narrow gap in r²SCAN+rVV10 of a compound of Sb, Te, Hg or Tl can be too wide as well as too narrow.", "With spin–orbit coupling a gap in r²SCAN+rVV10 is usually too narrow, so it needn't be nearer the real one than the gap without."], "caution": "Some of these results are doubtful; see the notes after them.", "structure": {"cell": {"a": 6.964, "c": 21.235}, "sites": [["Si", "6c", 0, 0, 0.0537], ["As", "6c", 0, 0, 0.3317], ["Te", "18f", 0.0026, 0.3488, 0.9127]], "relaxed_in": "r²SCAN+rVV10", "starting_structure": "a guess, made by putting other elements into another crystal's structure, and relaxing or resizing it with learned potentials"}, "values": {"host_band_gap_eV": 1.03, "stable_charges": [0, -1], "transition_levels": [{"charges": "0/-1", "above_valence_band_eV": 0.0, "below_conduction_band_eV": 1.03, "kind": "shallow acceptor"}]}, "ground_state": {"method": "r²SCAN+rVV10", "program": "our DFT code", "energy_above_hull_meV_per_atom": 2, "magnetic_order": "none"}, "notes_on_the_results": {"notes": ["VASP then ran HSE06 on two of the defect's structures and on the perfect cell, with the atoms held. Those are the states that were stable in r²SCAN or might become so, and the hybrid hasn't tested any other charge. The valence-band top is the perfect cell's highest level, moved by r²SCAN's step from its k-point to the true top, and the gap of 1.0 eV is HSE06's by our DFT code. These values leave out spin–orbit coupling, which narrows the ground state's gap by 0.11 eV.", "As the Fermi level rises through the gap, the defect's charge goes from 0 to −1. (0/−1) is shallow: no deeper state of its hole was found, and a hydrogen-like model with a calculated band mass of 0.49 free-electron masses binds it by under 0.01 eV. No positive state was found to be stable in the gap.", "Counting from the valence-band top, the study from r²SCAN+rVV10's energies, in the same gap, has (0/−1) shallow, under 0.01 eV from the valence-band top by a hydrogen-like model.", "At a charge of −1, it has 1 Si at 2.59 Å and 2 As at 2.74 Å, where Te had 1 Si at 2.52 Å and 2 As at 2.90 to 2.97 Å.", "In HSE06 some of the charge is in a band at a charge of 0, so that state is left out.", "These further numbers aren't settled. A state at a charge of 0 isn't counted, since some of the charge is in a band. If it is counted, then by HSE06's own states, at 0 and −1, (0/−1) lies 0.15 eV inside the valence band. The energy of so spread a hole depends on the cell. At its one k-point, the perfect crystal's highest filled level lies 0.32 eV below the valence-band top, and the hole gains up to 0.09 eV by exchange with itself."]}, "run_times": {"this_property": ["Our DFT code, r²SCAN single point, 2 runs (10 atoms): 8 s (50 k-points) and 16 s (162 k-points) on 4 vCPUs (AMD EPYC).", "Our DFT code, r²SCAN single point with band energies, 2 runs (10 atoms, 98 k-points): 9 s (bands at 89 k-points) and 10 s (bands at 67 k-points) on 16 vCPUs (AMD EPYC).", "Our DFT code, r²SCAN single point with band energies, 3 runs (10 atoms): from 6 s (81 k-points, bands at 4 k-points) to 18 s (98 k-points, bands at 45 k-points) on 4 vCPUs (AMD EPYC), summing to 37 s.", "Our DFT code, HSE06 single point with band energies (10 atoms, 4×4×4 k-mesh, bands at 2 k-points): 3.4 min on 16 vCPUs (Intel Xeon).", "Our DFT code, r²SCAN DFPT Γ-point phonons, permittivity and Born charges with their ground state (10 atoms, 98 k-points, further k-points of its own for the field's response): 1.9 min on 16 vCPUs (AMD EPYC).", "pydefect, finite-size charge corrections, 8 runs: 3 to 4 s each on 4 vCPUs (AMD EPYC), summing to 28 s.", "Its runs, timed or not, include those on the perfect crystal, and the semilocal search for the defect's structures."]}}